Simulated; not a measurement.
{"formula": "NpPu2N3", "space_group": "Immm", "property": "Bader charges", "method": {"name": "r²SCAN, with Bader's analysis of the density", "program": "our DFT code", "known_error": "In our tests on over 100 crystals, our DFT code's and VASP's mean charges of an element differed by 0.01 e in the median, and by about 0.3 e at most, in perchlorates, where our DFT code's match a calculation with all the electrons."}, "notes": ["A Bader charge is not an oxidation state: in a salt it's usually smaller, and in an alloy it also counts how the atoms share the space.", "Our own script averages the atoms' charges, and gives any maximum of the density on a bond between two like atoms of a non-metal or metalloid to those atoms.", "Electrons between the atoms, as in an electride, count as an atom's unless the density has a maximum there.", "The values leave out spin–orbit coupling.", "The remaining notes are on the crystal's structure and ground state.", "A partly filled 5f shell has several states in r²SCAN, and a calculation can end in one that is up to 0.1 eV per atom above the lowest, with another gap and another ranking of the magnetic orders. In our tests, r²SCAN's volumes for metals with moments on uranium, plutonium or americium ran from 6% too small to 15% too large.", "The ground state's moments on neptunium and plutonium are the spins alone, without the orbital moments that spin–orbit coupling brings. The real moments on neptunium and plutonium, and their order, may be quite different, and in many such metals they vanish.", "DFT can miss strong correlation in the 5f bands of neptunium and plutonium, so the real states at the Fermi level may be quite different.", "r²SCAN can give a metal moments that are too large, or that the real one lacks, and can choose the wrong order."], "caution": "The crystal's structure or ground state is in some doubt; see the notes after the results.", "structure": {"cell": {"a": 3.501, "b": 4.951, "c": 10.525}, "sites": [["Np", "2a", 0, 0, 0], ["Pu", "4i", 0, 0, 0.3319], ["N", "2d", 0.5, 0, 0.5], ["N", "4j", 0.5, 0, 0.1608]], "relaxed_in": "r²SCAN", "starting_structure": "a calculated one from the Alexandria database"}, "values": {"mean_charges_e": {"Np": 1.87, "Pu": 1.65, "N": -1.73}, "mean_basin_volumes_Å3": {"Np": 17.5, "Pu": 18.0, "N": 12.6}}, "ground_state": {"method": "r²SCAN", "program": "our DFT code", "energy_above_hull_meV_per_atom": 6, "magnetic_order": "antiferromagnetic"}, "notes_on_the_results": {"notes": ["The remaining notes are on the crystal's structure and ground state.", "Spin–orbit coupling takes the ground state's density of states at the Fermi level from 0.71 to 0.95 per eV per atom. So large a change may come from a sharp peak, and is then unreliable."]}, "run_times": {"this_property": ["Our DFT code, r²SCAN single point with Bader charges (12 atoms, 480 k-points, spin-polarised): 81 s on 16 vCPUs (AMD EPYC)."]}}